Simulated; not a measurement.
{"formula": "Cd4TeSe2S", "space_group": "I-42m", "property": "point defect", "of": {"defect": "S vacancy"}, "method": {"name": "DD-RSH-CAM supercell at one k-point, with the atoms held where r²SCAN+rVV10 left them after a search in PBEsol, and corrected for its size", "program": "VASP 6.6.1, with our DFT code for the band gap and the permittivities, and pydefect 0.10.1 for the correction", "known_error": "Seven anion vacancies' levels were 0.2 eV from measured ones on average."}, "notes": ["Charges from +2 to −2 were calculated, in a supercell of 48 atoms whose images lie 11.5 Å apart. There, at one mean-value k-point, away from Γ, VASP relaxed 13 defect structures with PBEsol, and then, with r²SCAN+rVV10, the best at each charge that the defect held. A relaxation stops, often at its first step in the second functional, once it is predicted to gain under 4 meV more in the first or 8 meV in the second, and that gain is counted. One that runs out of steps may have up to 50 meV left. The size correction (after Kumagai and Oba) uses a static permittivity of 10.0.", "VASP then ran DD-RSH-CAM on four of the defect's structures and on the perfect cell, with the atoms held. Those are the states that were stable in r²SCAN or might become so, and the hybrid hasn't tested any other charge. The valence-band top is the perfect cell's highest level, moved by r²SCAN's step from its k-point to the true top, and the gap of 2.0 eV is DD-RSH-CAM's by our DFT code. These values leave out spin–orbit coupling, which narrows the ground state's gap by 0.12 eV. DD-RSH-CAM's share of exact exchange falls from 100% at short range to 15% at long range, which is the inverse of the crystal's electronic permittivity, and is half way between at 0.4 Å.", "The remaining notes are on the crystal's structure and ground state.", "Without spin–orbit coupling, a narrow gap in r²SCAN+rVV10 of a compound of Sb, Te, Hg or Tl can be too wide as well as too narrow.", "With spin–orbit coupling a gap in r²SCAN+rVV10 is usually too narrow, so it needn't be nearer the real one than the gap without."], "structure": {"cell": {"a": 6.148, "c": 12.239}, "sites": [["Cd", "8i", 0.2318, 0.2318, 0.6266], ["Te", "2a", 0, 0, 0], ["Se", "4d", 0, 0.5, 0.25], ["S", "2b", 0, 0, 0.5]], "relaxed_in": "r²SCAN+rVV10", "starting_structure": "a calculated one from the Alexandria database"}, "values": {"host_band_gap_eV": 2.01, "stable_charges": [2, 0], "transition_levels": [{"charges": "+2/0", "above_valence_band_eV": 1.23, "below_conduction_band_eV": 0.78}]}, "ground_state": {"method": "r²SCAN+rVV10", "program": "our DFT code", "energy_above_hull_meV_per_atom": 11, "magnetic_order": "none"}, "notes_on_the_results": {"notes": ["As the Fermi level rises through the gap, the defect's charge goes from +2 to 0. (+2/0) lies 1.23 eV above the valence-band top and 0.78 eV below the conduction-band bottom. It takes more than one electron at once (negative U), and there the charge +1 lies 0.72 eV higher by a hydrogen-like estimate. No negative state was found to be stable in the gap (though the crossing (0/−1) lies only 0.17 eV inside the conduction band).", "Counting from the valence-band top, the study from r²SCAN+rVV10's energies, in HSE06's gap of 1.6 eV, has (+2/0) at 0.73 eV. That puts (+2/0) 0.82 eV below HSE06's conduction-band bottom.", "At a charge of +2, its 4 nearest Cd (at first 2.54 Å away) move about 0.7 Å outwards. At a charge of 0, its 4 nearest Cd (at first 2.54 Å away) move about 0.45 Å inwards."]}, "run_times": {"this_property": ["Our DFT code, r²SCAN DFPT permittivity and Born charges with their ground state (8 atoms, 5×5×5 k-mesh, 7×7×7 k-mesh for the density and further k-points of its own for the field's response): 80 s on 16 vCPUs (AMD EPYC).", "Our DFT code, RPA@r²SCAN dielectric matrix at one q-point with its ground state (8 atoms, 4 k-points, 965 empty bands, 150 eV screening cutoff): 26 s on 16 vCPUs (AMD EPYC).", "Our DFT code, DD-RSH-CAM single point (8 atoms, 75 k-points): 50 s on 16 vCPUs (AMD EPYC).", "Our DFT code, r²SCAN single point, 2 runs (8 atoms): 5 s (36 k-points) and 15 s (200 k-points) on 4 vCPUs (AMD EPYC).", "Our DFT code, r²SCAN single point with band energies, 2 runs (8 atoms, 36 k-points): 4 s (bands at 3 k-points) and 19 s (bands at 49 k-points) on 4 vCPUs.", "Our DFT code, HSE06 single point (8 atoms, 75 k-points): 49 s on 16 vCPUs (AMD EPYC).", "Our DFT code, r²SCAN single point with band energies (8 atoms, 75 k-points, bands at 4 k-points): 10 s on 4 vCPUs (AMD EPYC).", "Our DFT code, r²SCAN DFPT Γ-point phonons, permittivity and Born charges with their ground state (8 atoms, 5×5×5 k-mesh, 7×7×7 k-mesh for the density and further k-points of its own for the field's response): 66 s on 16 vCPUs (AMD EPYC).", "pydefect, finite-size charge corrections, 16 runs: 2 to 3 s each on 4 vCPUs, summing to 33 s.", "Its runs, timed or not, include those on the perfect crystal, and the semilocal search for the defect's structures."]}}